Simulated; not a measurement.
{"formula": "AgTaF6", "space_group": "P4_2/mcm", "property": "band gap under pressure", "method": {"name": "r²SCAN, from cells of slightly less and more volume with the shape and atoms relaxed, at 0 K", "program": "dft", "known_error": "In our tests of r²SCAN on nine mostly stiff crystals without moments, the gap's dE/d ln V was on average 1.0 eV from the measured one and its dE/dP 7 meV per GPa, though a soft crystal's error per GPa can be many times that."}, "notes": ["The slopes leave out spin–orbit coupling, which can change them.", "The remaining notes are on the crystal's structure and ground state.", "r²SCAN puts Cu's and Ag's filled d levels too high, so such a compound's gap is typically 1 to 2 eV too narrow, and can close.", "With spin–orbit coupling a gap in r²SCAN is usually too narrow, so it needn't be nearer the real one than the gap without."], "values": {"gap_slope_with_pressure_meV_per_GPa": -47.4, "gap_slope_with_log_volume_eV": 1.92, "least_direct_gap_slope_with_log_volume_eV": 1.89, "hydrostatic_bulk_modulus_GPa": 40.5}, "structure": {"cell": {"a": 5.009, "c": 9.374}, "sites": [["Ag", "2b", 0, 0, 0.25], ["Ta", "2c", 0.5, 0.5, 0], ["F", "4i", 0.2303, 0.2303, 0], ["F", "8o", 0.308, 0.308, 0.3574]], "relaxed_in": "r²SCAN", "starting_structure": "a measured one from the Crystallography Open Database"}, "ground_state": {"method": "r²SCAN", "program": "dft", "energy_above_hull_meV_per_atom": 0, "band_gap_eV": 3.96, "band_gap_with_spin_orbit_eV": 3.83, "magnetic_order": "none"}, "notes_on_the_results": {"notes": ["With 2% less and more volume (steps of 0.02 in ln V), and the shape and atoms relaxed, the pressure changes by +0.87 and −0.75 GPa, which is a bulk modulus of 40.5 GPa. Each 1% of volume changes a by 0.29% and c by 0.42%.", "The r²SCAN gap changes by −41 meV when squeezed and by +35 meV when stretched, so dE/d ln V is 1.92 eV and dE/dP is −47.4 meV per GPa.", "The least direct gap changes by −41 meV when squeezed and by +35 meV when stretched, so its dE/d ln V is 1.89 eV and its dE/dP is −46.6 meV per GPa."]}, "run_times": {"this_property": ["r²SCAN relaxation in a fixed cell, 5 runs (16 atoms, 192 k-points): from 6 s (1 step) to 13 s (3 steps) on 16 vCPUs (AMD EPYC), summing to 47 s.", "r²SCAN single point with band energies, 3 runs (16 atoms, 75 k-points, bands at 22 k-points): 7 s each on 4 vCPUs (AMD EPYC), summing to 21 s.", "Together these used 14 vCPU-minutes."]}}